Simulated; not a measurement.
{"step": "N(CH3)3* + O* → CH3N(CH2)CH3* + OH*", "face": "W(110)", "about": "Part of a network of reactions for the thermal atomic layer deposition of W on itself. The slab was cut from the crystal at rev-vdW-DF2's lattice (a = 3.172 Å), and is 6.7 Å thick, with its lowest 50% of atoms held. In rev-vdW-DF2's tests of this slab with Cl, CO and an adatom, a finer k-mesh than the energies' moved an energy of adsorption by up to 0.04 eV (2.1%), a wider cell (where the site was the same) by 0.010 eV (0.5%), and more held layers by 0.02 eV (0.8%), where the percentages are of those energies' mean size.", "method": "Plane-wave PAW DFT in our DFT code. rev-vdW-DF2 made the structures and vibrations, from starts that learned potentials proposed, and r²SCAN+rVV10, optB88-vdW and RPBE are single points on those structures. optB88-vdW is close kin to rev-vdW-DF2, so their agreement shows little, and RPBE has no dispersion, so it binds large fragments too weakly. A star marks what is adsorbed. Each fragment is alone in its cell on a clean face, where a film that grows is crowded and rough. Energies are electronic, with no zero-point energy unless they say so. The slab is W64, with its lowest 32 atoms held, in a cell of 1.14 nm² by 25 Å, with a dipole correction. Its k-mesh is 3×3 for structures and 3×3 for energies, which are extrapolated from a Gaussian smearing of 0.2 eV. Each energy had a search for lower electronic states. rev-vdW-DF2's also tested for a magnet, and the other methods have spin only where it found one. Wavenumbers are with the slab held still, so by the reduced mass the stretch of a bond to one of its atoms is too low, by up to about half where that atom is much the lighter. Reactants and products are each at their lowest found, and apart, from runs that aren't among those timed here. Atoms count as bonded within 1.22 times the sum of their covalent radii plus 0.1 Å, and hollows of different stacking aren't told apart.", "search": "The learned potential PET-MAD began 18 scans and 40 guesses with the bonds half made, and refined the lowest, which it also tried at 24 other places. Another learned potential climbed from 32 copies of the lowest tops. DFT tried 3 of the lowest paths, and a lower one may exist. Moves between sites and conformers are taken to be faster than the step. One calculator jumped between all these structures, which is the likely cause of any warning on its trajectory's energy.", "known_errors": ["Against 15 barriers of small molecules on Ru, Rh, Ir and NiAl, derived from measurements (three are those of functionals that match molecular beams, one of them RPBE), the mean absolute error was 0.41 eV (46% of the mean size) in rev-vdW-DF2, 0.50 (55%) in r²SCAN+rVV10, 0.35 (39%) in optB88-vdW and 0.16 (18%) in RPBE. On average rev-vdW-DF2 put the 7 from the gas 0.56 eV (77%) too low, the 5 splittings on the surface 0.29 eV (31%) too low and the 3 recombinations 0.28 eV (22%) too high. In rev-vdW-DF2, 29 differences between them of over 0.2 eV (0.87 on average) were 58% off, and 86% had the right sign. So rev-vdW-DF2 missed our pass mark (0.2 eV and 25%, with differences under 50% off and 85% right in sign). RPBE met it. Trends between faces are barely tested. No measured case had a halogen, a precursor or a large ligand, or was on Mo or a silicide.", "A random 162 steps were searched again on PET-MAD alone, about three times as hard and from another seed. In rev-vdW-DF2 its top was over 0.1 eV lower (about 14% of a typical barrier) in 24, and that much higher in 11. Only 10 of the lower ones were converged saddles that lead to the products, and those were at most 0.5 eV lower.", "As a test of the program alone, VASP made r²SCAN+rVV10 single points on the same structures for 1099 steps of smaller fragments without spin. Its barriers differed from our DFT code's by a mean 0.004 eV (0.6% of their mean size), and by at most 0.03."], "outcome": "The top is a saddle that was converged on DFT's forces, with a negative curvature along its mode. DFT relaxations from its two sides gave the structures before and after it. Those could stop at 0.05 eV/Å, so either may be a shelf and no true minimum.", "top_above_the_reactants_eV": {"rev-vdW-DF2": 1.4, "r²SCAN+rVV10": 1.47, "optB88-vdW": 1.49, "RPBE": 1.57, "range": "0.17 eV, 11% of their mean size (0.09 eV without RPBE)"}, "reaction_energy_eV": {"rev-vdW-DF2": 0.44, "r²SCAN+rVV10": 0.35, "optB88-vdW": 0.57, "RPBE": 0.65, "range": "0.30 eV, 60% of their mean size (0.22 eV without RPBE)", "signs": "agree"}, "rates": {"about": "By transition-state theory, at kT/h over the highest in free energy of the top and the two sides, with no tunnelling, diffusion or count of equivalent paths. Where two fragments meet, a constant is per site, and is to be multiplied by both coverages. The adsorbate's atoms vibrate harmonically on a rigid slab, with imaginary modes and those under 50 cm⁻¹ raised to that, which understates the entropy of what is loosely bound.", "°C": [200, 300, 400], "forward": {"rev-vdW-DF2_zero_point_change_to_the_top_eV": -0.15, "rev-vdW-DF2_prefactor_over_the_top_at_300_°C_per_s": "1.5e+12", "log10_rate_constant_per_s": {"rev-vdW-DF2": [-1.2, 1.2, 2.8], "r²SCAN+rVV10": [-1.9, 0.6, 2.4], "optB88-vdW": [-2.1, 0.4, 2.2], "RPBE": [-3.0, -0.3, 1.6], "range": [1.8, 1.5, 1.2], "range_without_RPBE": [0.9, 0.8, 0.6]}}, "backward": {"rev-vdW-DF2_zero_point_change_to_the_top_eV": -0.06, "rev-vdW-DF2_prefactor_over_the_top_at_300_°C_per_s": "4.4e+12", "log10_rate_constant_per_s": {"rev-vdW-DF2": [3.1, 4.8, 5.9], "r²SCAN+rVV10": [1.4, 3.3, 4.7], "optB88-vdW": [3.6, 5.2, 6.3], "RPBE": [3.5, 5.1, 6.2], "range": [2.2, 1.9, 1.6], "range_without_RPBE": [2.2, 1.9, 1.6]}}}, "in_rev-vdW-DF2": {"apart": {"N(CH3)3*": "N to 1 W", "O*": "O to 3 W", "CH3N(CH2)CH3*": "C to 3 W; N to 1 W", "OH*": "O to 3 W"}, "along_the_path": {"before": {"eV_against_the_top_on_the_structures_mesh": -1.41, "parting_C10–H12_Å": 1.1, "forming_H12–O14_Å": 2.63, "bonded": "N to 1 W; O to 3 W"}, "top": {"eV_against_the_top_on_the_structures_mesh": 0.0, "parting_C10–H12_Å": 1.5, "forming_H12–O14_Å": 1.17, "bonded": "N to 1 W; C to 1 W; H to 1 W; O to 3 W"}, "after": {"eV_against_the_top_on_the_structures_mesh": -0.76, "parting_C10–H12_Å": 3.35, "forming_H12–O14_Å": 0.98, "bonded": "N to 1 W; C to 3 W; O to 3 W"}}, "at_the_top": {"bonds_to_the_slab_Å": {"N5–W(s)": [2.33], "C10–W(s)": [2.4], "H12–W(s)": [2.12], "O14–W(s)": [2.06, 2.08, 2.54]}, "own_bonds_Å": {"C1–N5": 1.49, "N5–C6": 1.49, "N5–C10": 1.5, "H12–O14": 1.17}, "bader_charge_e": -1.09, "bader_charges_e": {"C1": 0.28, "N5": -0.97, "C6": 0.28, "C10": -0.12, "O14": -1.16}, "work_function_eV": {"clean": 5.02, "with_it": 4.07}, "d_band_centre_of_the_bonded_atoms_when_clean_eV": 0.0, "largest_move_of_a_slab_atom_Å": 0.13, "wavenumbers_cm-1": "1087i 72 109 133 206 221 283 289 295 354 379 426 451 511 599 671 800 942 974 1047 1069 1083 1148 1167 1202 1219 1342 1376 1405 1411 1421 1432 1441 1525 2844 2892 2897 2964 2967 2983 3015 3025", "structure_Å": "C1 0.00 0.00 3.14; H2 0.10 -0.34 4.19; H3 0.99 0.02 2.67; H4 -0.41 1.02 3.12; N5 -0.90 -0.92 2.40; C6 -2.20 -0.93 3.12; H7 -2.65 0.07 3.07; H8 -2.03 -1.22 4.17; H9 -2.88 -1.65 2.64; C10 -0.31 -2.30 2.39; H11 0.78 -2.22 2.40; H12 -1.20 -3.40 1.89; H13 -0.56 -2.80 3.36; O14 -2.03 -4.07 1.42; W(s) -1.13 -0.43 0.13; W(s) -0.15 -3.01 0.10; W(s) -2.03 -5.64 0.06; W(s) -3.06 -3.02 -0.01"}}, "run_times": ["a search for a fragment's poses with the learned potential PET-MAD (77 atoms): 282 s on 16 vCPUs (AMD EPYC).", "a search for a step's saddles with the learned potential PET-MAD (78 atoms): 417 s on 16 vCPUs (AMD EPYC).", "rev-vdW-DF2 search for a saddle and its ends in our DFT code, with the learned potential PET-MAD choosing the steps (78 atoms): 5,702 s on 16 vCPUs (Intel Xeon).", "rev-vdW-DF2 relaxation of a slab in our DFT code (64 atoms): 78 s on 16 vCPUs (Intel Xeon).", "rev-vdW-DF2 single point on a slab in our DFT code, with a search for lower electronic states, 3 runs (64 to 78 atoms): 122 to 579 s each on 16 vCPUs (AMD EPYC, Intel Xeon).", "r²SCAN+rVV10 single point on a slab in our DFT code, with a search for lower electronic states, 2 runs (64 to 78 atoms): 151 to 172 s each on 16 vCPUs (AMD EPYC).", "optB88-vdW single point on a slab in our DFT code, with a search for lower electronic states, 2 runs (64 to 78 atoms): 45 to 104 s each on 16 vCPUs (AMD EPYC, Intel Xeon).", "RPBE single point on a slab in our DFT code, with a search for lower electronic states, 2 runs (64 to 78 atoms): 29 to 70 s each on 16 vCPUs (AMD EPYC).", "searches for saddles and their ends with a learned potential, and not DFT (78 atoms): 13 s on one shared H100.", "rev-vdW-DF2 force constants of an adsorbate by finite differences in our DFT code, 3 runs (78 atoms): 1,060 to 3,837 s each on 16 vCPUs (AMD EPYC, Intel Xeon)."]}